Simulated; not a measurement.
{"formula": "ZnFe4F12", "space_group": "C2/m", "property": "magnetic ground state among collinear orders", "method": {"name": "r²SCAN+U (U = 2.5 eV on Fe)", "program": "dft", "known_error": "On oxides and halides with a U in our tests, it told rightly whether a magnet has a net moment or is an antiferromagnet in 158 of 184, missed measured ordered moments by 0.3 μB on average, and gave an order to 10 of 11 that really have none. Its competing phases and elements may have used any of our builds. Put on one zero, their energies agreed within 0.13 meV per atom in nine of ten, but about one magnetic run in fifty ended in another state."}, "notes": ["The moments are spins alone, and a site's is that within a sphere whose radius is about 0.4 of its atom's shortest bond.", "A label such as Fe1 counts that element's sites, in the structure's order.", "In our tests on five chlorides and bromides, the gap in r²SCAN with a U was up to 1.5 eV too narrow. We have tested no fluoride, whose gap may be several eV too narrow."], "caution": "Some of these results are doubtful; see the notes after them.", "values": {"magnetic_order": "antiferromagnetic", "kind_of_order_is_decided_in_this_method": true, "net_moment_μB_per_formula_unit": 0.0, "site_moments_μB": {"Fe1": [3.42, -3.42], "Fe2": [4.05, -4.05], "F3": [0.06, -0.06], "F4": [0.06, -0.06]}, "list_of_orders": [{"order": "the ground state's order (spins opposed in all of the Fe1–Fe2 pairs at 3.70 Å, all of the Fe1–Fe1 pairs at 3.82 Å, all of the Fe2–Fe2 pairs at 3.82 Å, all of the Fe1–Fe2 pairs at 3.99 Å and none of the Fe1–Fe1 pairs at 5.22 Å)", "energy_meV_per_magnetic_atom": -73}, {"order": "spins opposed in all of the Fe1–Fe2 pairs at 3.70 Å, all of the Fe1–Fe1 pairs at 3.82 Å, all of the Fe2–Fe2 pairs at 3.82 Å, none of the Fe1–Fe2 pairs at 3.99 Å and all of the Fe1–Fe1 pairs at 5.22 Å", "energy_meV_per_magnetic_atom": -59}, {"order": "spins opposed in all of the Fe1–Fe2 pairs at 3.70 Å, none of the Fe1–Fe1 pairs at 3.82 Å, none of the Fe2–Fe2 pairs at 3.82 Å, all of the Fe1–Fe2 pairs at 3.99 Å and none of the Fe1–Fe1 pairs at 5.22 Å", "energy_meV_per_magnetic_atom": -50}, {"order": "parallel spins", "energy_meV_per_magnetic_atom": 0}]}, "structure": {"cell": {"a": 10.426, "b": 7.648, "c": 7.387, "beta": 130.47}, "sites": [["Zn", "2a", 0, 0, 0], ["Fe", "4e", 0.25, 0.25, 0], ["Fe", "4f", 0.25, 0.25, 0.5], ["F", "4i", 0.2263, 0, 0.0805], ["F", "4i", 0.2986, 0, 0.5065], ["F", "8j", 0.0215, 0.2032, 0.203], ["F", "8j", 0.1958, 0.195, 0.6956]], "relaxed_in": "r²SCAN+U (U = 2.5 eV on Fe)", "starting_structure": "a calculated one from the Alexandria database"}, "ground_state": {"method": "r²SCAN+U", "program": "dft", "energy_above_hull_meV_per_atom": 56}, "notes_on_the_results": {"notes": ["By their coarse meshes of k-points, the list's energies can be several meV off.", "Spins are opposed in all of the Fe1–Fe2 pairs at 3.69 Å and in all of the Fe1–Fe1 pairs at 3.82 Å. The spins form alternating (011) layers, 2.3 Å apart. The pairs that F bridges at over 140° are Fe–F–Fe at 3.69 to 3.98 Å (144 to 152°), all opposed.", "This is the lowest state found from 19 collinear starts. The list's distances and energies, per Fe, are from rougher runs with fewer k-points, on the structure relaxed from parallel spins. With the two compared states relaxed and with the full k-points, this state lies 75 meV per Fe below parallel spins. The list leaves out further states, from −49 up.", "The electrons with a U may settle in several states, and this is the lowest that a search found in this cell."]}}